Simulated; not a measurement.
{"series": "surface segregation, as the crystal changes (dopant: Te; face: (001)-2×1; cover: H)", "what_changes": "the crystal", "about": "These values are gathered from the members' own records, and the series may have further members that aren't given here. A pair of members is compared in the methods that have both. The methods disagree on it if two put it in opposite orders, each by more than any stated margin, and it's otherwise too close to tell if one is within that margin. Signs are counted likewise. A percentage is null where the mean size is within the margin. Agreement between methods doesn't show that they're right.", "quantities": [{"quantity": "the segregation energy from a deep layer to the lowest site in the second outermost layer of the atoms that it replaces, with any cover left in place, in eV", "methods_and_checks": ["Plane-wave PAW DFT on slabs in the DFT code, with no zero-point terms. The structures were relaxed with r²SCAN+rVV10, and any other method is a single point on those. This sort of step missed our check against measurements. Against 6 measured segregation enthalpies on Si(001) and Ge(001), r²SCAN+rVV10 was off by 0.29 eV on average (53% of their mean size), and too low in 4. On the same structures the error was 0.30 eV (53%) in HSE06-D3(BJ), 0.26 eV (47%) in rev-vdW-DF2, 0.28 eV (51%) in RPBE. Of 9 differences over 0.3 eV between those cases, r²SCAN+rVV10 had the right sign in 8, and was off by 0.39 eV (72%) on average. The references are all one laboratory's, from growth that may not have reached equilibrium, and no compound was checked. RPBE has no dispersion term, so can put a state that dispersion binds, as it does a large adsorbed molecule, far too high. The methods' agreement is therefore also counted without it. "], "members": [{"member": "Ge, in a cell of four dimers", "note": "Its own record lists a doubt. The program warned of one of its states in HSE06-D3(BJ).", "r²SCAN+rVV10": -0.57, "HSE06-D3(BJ)": -0.61, "rev-vdW-DF2": -0.4, "RPBE": -0.44}, {"member": "Si", "note": "Its own record lists a doubt.", "r²SCAN+rVV10": -0.4, "HSE06-D3(BJ)": -0.39, "rev-vdW-DF2": -0.37, "RPBE": -0.38}], "agreement": {"margin": 0.03, "all methods but RPBE": {"on_each_member's_sign": {"agree": 2, "disagree": 0}, "on_each_pair's_order": {"agree": 0, "disagree": 0, "too_close_to_tell": 1}}, "all methods": {"on_each_member's_sign": {"agree": 2, "disagree": 0}, "on_each_pair's_order": {"agree": 0, "disagree": 0, "too_close_to_tell": 1}}, "HSE06-D3(BJ) against r²SCAN+rVV10": {"on_each_member's_sign": {"agree": 2, "disagree": 0}, "on_each_pair's_order": {"agree": 1, "disagree": 0}, "mean_difference": -0.015, "mean_absolute_difference_as_percent_of_the_mean_size": 5.2, "mean_absolute_difference_in_changes_between_members_as_percent_of_their_mean_size": 29.4}, "rev-vdW-DF2 against r²SCAN+rVV10": {"on_each_member's_sign": {"agree": 2, "disagree": 0}, "on_each_pair's_order": {"agree": 0, "disagree": 0, "too_close_to_tell": 1}, "mean_difference": 0.1, "mean_absolute_difference_as_percent_of_the_mean_size": 20.6, "mean_absolute_difference_in_changes_between_members_as_percent_of_their_mean_size": 82.4}, "RPBE against r²SCAN+rVV10": {"on_each_member's_sign": {"agree": 2, "disagree": 0}, "on_each_pair's_order": {"agree": 1, "disagree": 0}, "mean_difference": 0.075, "mean_absolute_difference_as_percent_of_the_mean_size": 15.5, "mean_absolute_difference_in_changes_between_members_as_percent_of_their_mean_size": 64.7}}}, {"quantity": "the segregation energy from a deep layer to a bare top site, whose covering atom goes to the gas as half a molecule, in eV", "methods_and_checks": ["Plane-wave PAW DFT on slabs in the DFT code, with no zero-point terms. The structures were relaxed with r²SCAN+rVV10, and any other method is a single point on those. This sort of step missed our check against measurements. Against 6 measured segregation enthalpies on Si(001) and Ge(001), r²SCAN+rVV10 was off by 0.29 eV on average (53% of their mean size), and too low in 4. On the same structures the error was 0.30 eV (53%) in HSE06-D3(BJ), 0.26 eV (47%) in rev-vdW-DF2, 0.28 eV (51%) in RPBE. Of 9 differences over 0.3 eV between those cases, r²SCAN+rVV10 had the right sign in 8, and was off by 0.39 eV (72%) on average. The references are all one laboratory's, from growth that may not have reached equilibrium, and no compound was checked. RPBE has no dispersion term, so can put a state that dispersion binds, as it does a large adsorbed molecule, far too high. The methods' agreement is therefore also counted without it. "], "members": [{"member": "Ge, in a cell of four dimers", "note": "Its own record lists a doubt. The program warned of one of its states in HSE06-D3(BJ).", "r²SCAN+rVV10": -1.81, "HSE06-D3(BJ)": -1.79, "rev-vdW-DF2": -1.65, "RPBE": -1.76}, {"member": "Si", "note": "Its own record lists a doubt. The program warned of one of its states in HSE06-D3(BJ).", "r²SCAN+rVV10": -1.55, "HSE06-D3(BJ)": -1.52, "rev-vdW-DF2": -1.47, "RPBE": -1.57}], "agreement": {"margin": 0.03, "all methods but RPBE": {"on_each_member's_sign": {"agree": 2, "disagree": 0}, "on_each_pair's_order": {"agree": 1, "disagree": 0}}, "all methods": {"on_each_member's_sign": {"agree": 2, "disagree": 0}, "on_each_pair's_order": {"agree": 1, "disagree": 0}}, "HSE06-D3(BJ) against r²SCAN+rVV10": {"on_each_member's_sign": {"agree": 2, "disagree": 0}, "on_each_pair's_order": {"agree": 1, "disagree": 0}, "mean_difference": 0.025, "mean_absolute_difference_as_percent_of_the_mean_size": 1.5, "mean_absolute_difference_in_changes_between_members_as_percent_of_their_mean_size": 3.8}, "rev-vdW-DF2 against r²SCAN+rVV10": {"on_each_member's_sign": {"agree": 2, "disagree": 0}, "on_each_pair's_order": {"agree": 1, "disagree": 0}, "mean_difference": 0.12, "mean_absolute_difference_as_percent_of_the_mean_size": 7.1, "mean_absolute_difference_in_changes_between_members_as_percent_of_their_mean_size": 30.8}, "RPBE against r²SCAN+rVV10": {"on_each_member's_sign": {"agree": 2, "disagree": 0}, "on_each_pair's_order": {"agree": 1, "disagree": 0}, "mean_difference": 0.015, "mean_absolute_difference_as_percent_of_the_mean_size": 2.1, "mean_absolute_difference_in_changes_between_members_as_percent_of_their_mean_size": 26.9}}}]}